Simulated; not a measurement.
{"formula": "Li3CdGa", "space_group": "P2_1/m", "property": "optical response and colour of a metal", "method": {"name": "r²SCAN", "program": "dft", "known_error": "In our tests on 21 metals, its reflectance near 633 nm missed the measured one by 4 percentage points in the median, but by 19 to 28 in copper, TiN and AuAl₂, and in an earlier test by 38 in VN."}, "notes": ["The spectrum is that of independent particles, without local fields or spin–orbit coupling. The free electrons' damping isn't calculated, but taken as 0.1 eV. The transitions between bands are smeared by 0.1 eV, and their lifetimes, which would smooth peaks and dips, are left out.", "A reflectance is a flat surface's at normal incidence, and the colour is that of its mirror reflection in daylight. They and ε are means over polarisations. The film is free-standing and has that mean ε, and the sunlight is AM1.5G. The sphere is far smaller than the wavelength, and a value for a range is a mean over photon energy. The dip is the lowest clear local minimum from 390 to 750 nm, and its place is only rough.", "The lowest plasmon is taken as the first energy at which ε₁ rises through zero with an ε₂ under 2, or under 5 if that zero is sharp. The strongest peak of energy loss can lie far higher. Over 8 eV ε₁ often grazes zero, so the plasmon can be many eV wide, and another zero could have counted. Its energy hasn't been tested against measurement."], "values": {"unscreened_plasma_energy_of_free_electrons_eV": 5.29, "least_unscreened_plasma_energy_over_polarisations_eV": 4.18, "polarisation_of_plasmon_and_onset": "in the direction in which the crystal conducts best", "lowest_plasmon_eV": 10.89, "interband_onset_eV": null, "reflectance_percent": {"450 nm": 47, "550 nm": 50, "633 nm": 54, "650 nm": 54}, "permittivity_at_633_nm": {"ε1": -3.9, "ε2": 16}, "dip_in_reflectance": {"wavelength_nm": 480, "reflectance_percent": 46}, "interband_ε2": {"0.5 eV": 35, "0.75 eV": 32, "1 eV": 21, "1.25 eV": 15, "1.5 eV": 13, "2 eV": 15, "3 eV": 12, "5 eV": 3.4}, "plasmonic_quality_−ε1/ε2_at_633_nm": 0.25, "colour_CIELAB": {"L*": 76, "a*": 2, "b*": 3, "C*": 4}, "sunlight_absorbed_by_an_opaque_piece_percent": 39, "daylight_through_a_10_nm_film_percent": 32, "width_of_hyperbolic_range_eV": 0.0, "absorption_of_a_small_sphere_in_water_um2_per_um3": {"400 to 700 nm": 19, "700 to 1350 nm": 7.8}, "mean_interband_ε2_from_800_to_2500_nm": 22}, "structure": {"cell": {"a": 5.449, "b": 4.436, "c": 7.015, "beta": 100.99}, "sites": [["Li", "2e", 0.0455, 0.25, 0.3325], ["Li", "2e", 0.2425, 0.25, 0.7485], ["Li", "2e", 0.4358, 0.25, 0.1424], ["Cd", "2e", 0.6593, 0.25, 0.5591], ["Ga", "2e", 0.864, 0.25, 0.9535]], "relaxed_in": "r²SCAN", "starting_structure": "a calculated one from the Alexandria database"}, "ground_state": {"method": "r²SCAN", "program": "dft", "energy_above_hull_meV_per_atom": 12, "magnetic_order": "none"}, "notes_on_the_results": {"notes": ["The free electrons' plasma energy is 5.29 eV (6.3 along b, 5.1 at 39° from c and 4.2 at 28° from a). The plasmon is given for light polarised in the direction in which the crystal conducts best. That polarisation's ε₁ first rises through zero at 1.71 eV, but with an ε₂ of 12 that is too damped to count as a plasmon. The lowest zero that is sharp, or has little loss, is the plasmon at 10.89 eV.", "Up to 8 eV, the mean ε₂ of the transitions between bands has a local peak of 15 at 3.4 eV. For light polarised in the direction in which the crystal conducts best, the ε₂ of the transitions between bands is already over 1 at 0.3 eV, the lowest energy that is looked at, so no onset is given. A clear window, in which it stays under 1 just above the plasmon, is looked for only where the plasmon lies under 5 eV.", "At 633 nm, by axis, ε is −6.2 + 16i at 37° from c, −3.9 + 22i along b and −1.6 + 9.9i at 26° from a. Depending on the polarisation, the reflectance runs from 46 to 59%, a contrast of 12 points by the unrounded values.", "The absorption of a small sphere of it in water has no strong, clear peak between 0.5 and 5 eV, but rises to 139 μm² per μm³ by 5 eV. The sphere's plasmon needs ε₁ near −3.5 and a small ε₂.", "From 2.11 eV to 3.38 eV, ε₁ is negative for one polarisation and positive for another, and that is the widest of several such stretches. But to count as hyperbolic it has to be larger in size than ε₂ in both, and no such range is 0.05 eV wide. Within that stretch it comes nearest at 2.96 eV, where ε is −7.9 + 15i along b and 5.1 + 11i at 36° from a."]}, "run_times": {"this_property": ["r²SCAN single point with independent-particle optics (10 atoms, 360 k-points, 180-point k-mesh for the optics, 94 bands, k·p interpolation between the k-points): 3.6 min on 4 vCPUs (Intel Xeon)."]}}